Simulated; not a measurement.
{"property": "migration barrier of a dopant or an impurity", "host": "BAs", "host_structure": "zinc-blende", "guest": "Ta", "defect": "interstitial Ta", "charge": 0, "unpaired_electrons": 1, "choice_of_charge": "A rough first look in r²SCAN tried the charges +4, +3, +2, +1 and 0. This one was taken as the lowest of those over part of the gap. It needn't be the stable one at a given Fermi level.", "definition": "The highest point of the lowest path that was found on which the guest can travel without end in at least one direction, counted from the defect's lowest form (a form is a relaxed local minimum), at a fixed charge and spin. As for diffusion in equilibrium, the path needn't pass through that form, though a guest that starts there has to get out of it first. The guest may take a host atom's site while that atom stays beside it (within 3.3 Å for the lowest form, unless the path has a lower one, and about 4.7 Å on the way, or 0.3 Å more in the larger cell). It leaves out the energy to form the defect, and any trapping at others.", "method": "Plane-wave PAW DFT in our DFT code, on the host's r²SCAN lattice, with the supercell fixed and all atoms free. Forms were relaxed from many starts and joined by climbing-image elastic bands, in r²SCAN at 420 eV, in 64 sites with 2×2×2 k-points. The search then went on from its low forms and hops in 216 sites with one mean-value k-point. In all it took 132 relaxations and 92 bands in r²SCAN. r²SCAN's barrier is from single points on the deciding structures, at 520 eV with 2×2×2 k-points. HSE06's adds to each of those the change from r²SCAN to HSE06 in the 64-site cell, where both relaxed the forms and the bands. HSE06 had no search of its own. The number of unpaired electrons was held, and a path on which it changes could be lower. There is no zero-point, thermal, spin–orbit or added dispersion term.", "known_errors": "Against measured barriers of interstitials, r²SCAN missed 13 in covalent semiconductors, mostly silicon, by 0.11 eV on average (at worst 0.75 too low); 5 of H, Li and He in TiO₂, SnO₂ and In₂O₃ by 0.42 eV on average (at worst 1.15 too low); and 10 loosely measured ones, most in nitrides, by 0.43 eV on average (at worst 1.15 too low). HSE06 did about as well. None was of a halogen or in HfO₂, ZrO₂ or Al₂O₃, and a measured barrier can include trapping or be along a harder direction. The search can miss a lower form or path. A second one, with other random starts and twice the effort, moved 3 of 97 barriers by over 0.1 eV. VASP, on the same structures, came within 0.02 eV of 18 r²SCAN barriers of closed-shell defects in hosts with a gap, on average, and 0.11 at worst.", "migration_barrier_eV": {"r2SCAN": 3.16, "HSE06": 3.17}, "r2SCAN_barrier_is_for_travel": "in all three dimensions", "directions": {"about": "These are r²SCAN's as relaxed, and those by extent count from form A. Directions and planes are in the conventional cell, and stand for their equivalents, which together may span more dimensions than one path does. All but the lowest had a lighter search, and so are upper bounds.", "r2SCAN_barriers_by_extent_of_travel_eV": {"in all three dimensions": 3.12}}, "path": {"about": "Structures and energies here are r²SCAN's as relaxed, before the final single points, and energies count from form A. A letter stands for all of a form's copies by symmetry, and a hop may be taken either way. Up to five of the lowest forms are listed, with those on the path. Other atoms than those named may lie well off their sites. A hop's end can differ from its form's energy, since with few k-points the copies do, and since nearly alike structures count as one form.", "forms": {"A": {"r2SCAN_energy_eV": 0.0, "is": "Ta between the sites. Nearest to the guest are 3 B at 2.14 to 2.15 Å, 1 B at 2.35 Å and 6 As at 2.57 to 2.62 Å."}, "B": {"r2SCAN_energy_eV": 0.91, "is": "Ta between the sites. Nearest to the guest are 3 B at 2.16 to 2.23 Å and 6 As at 2.55 to 2.66 Å."}, "C": {"r2SCAN_energy_eV": 1.34, "is": "Ta between the sites, with a displaced B atom 2.2 Å from it. Nearest to the guest are 4 B at 2.19 to 2.44 Å and 6 As at 2.40 to 2.72 Å."}, "D": {"r2SCAN_energy_eV": 1.64, "is": "Ta between the sites. Nearest to the guest are 4 B at 2.22 to 2.31 Å and 6 As at 2.44 to 2.69 Å."}, "E": {"r2SCAN_energy_eV": 2.06, "is": "Ta on a site of B, with a displaced B atom 2.1 Å from it. Nearest to the guest are 1 B at 2.07 Å and 4 As at 2.38 to 2.45 Å."}, "F": {"r2SCAN_energy_eV": 2.63, "is": "Ta between the sites, with a displaced B atom 2.4 Å from it. Nearest to the guest are 3 B at 2.36 to 2.56 Å, 3 As at 2.38 to 2.47 Å, 1 B at 2.78 Å and 1 As at 2.87 Å."}}, "hops": [{"hop": 1, "between": ["A", "C"], "largest_moves": "B by 2.4 Å and As by 1.1 Å", "r2SCAN_energies_along_it_eV": [0.09, 0.45, 1.75, 2.28, 2.78, 3.01, 2.5, 1.55, 1.34]}, {"hop": 2, "between": ["F", "C"], "largest_moves": "As by 1.2 Å, B by 1.2 Å and Ta by 0.8 Å", "r2SCAN_energies_along_it_eV": [2.63, 3.12, 3.04, 2.42, 1.52, 1.37], "is_the_highest": true, "its_moments_or_occupations_change_on_the_way": true}, {"hop": 3, "between": ["E", "F"], "largest_moves": "Ta by 1.1 Å and B by 1.0 Å", "r2SCAN_energies_along_it_eV": [2.09, 2.6, 3.11, 2.87, 2.63]}], "a_sequence_of_hops_that_repeats": [1, 2, 3, 3, 2, 1], "at_the_highest_saddle": "Nearest to the guest are 1 B at 2.15 Å, 3 B at 2.37 to 2.57 Å and 4 As at 2.40 to 2.65 Å."}, "r2SCAN_as_relaxed_by_sites_in_the_supercell_eV": {"64": 3.26, "216": 3.12, "64, for the larger cell's form and saddle": 3.25}, "structures": {"about": "The cells are the host's r²SCAN ones. The atoms are those within 4.5 Å of the guest, in Å from it, as r²SCAN relaxed them. The saddle needn't lie beside the lowest form.", "space_group": "F-43m (216)", "conventional_cell_ang": [[4.784, 0.0, 0.0], [0.0, 4.784, 0.0], [0.0, 0.0, 4.784]], "supercell_ang": [[0.0, -14.351, 0.0], [-14.351, 0.0, 0.0], [0.0, 0.0, -14.351]], "lowest_form": ["Ta 0.00 0.00 0.00", "B -1.32 1.32 -1.06", "B -1.32 -1.07 1.32", "B 1.06 1.32 1.32", "B 1.36 -1.36 -1.36", "As 2.56 -0.13 -0.14", "As 0.13 -2.56 -0.14", "As 0.13 -0.13 -2.56", "As -0.05 2.62 0.05", "As -2.62 0.05 0.05", "As -0.05 0.05 2.62", "B 1.22 3.62 -1.22", "B 1.22 -1.22 3.62", "B -3.62 -1.22 -1.22", "B 1.25 1.18 -3.63", "B 3.63 -1.25 1.18", "B -1.18 -1.25 -3.63", "B 1.25 -3.63 1.18", "B 3.63 1.19 -1.25", "B -1.19 -3.63 -1.25", "B -1.26 3.68 1.26", "B -3.68 1.26 1.26", "B -1.26 1.26 3.68", "As 2.39 -2.39 2.38", "As 2.39 2.38 -2.39", "As -2.38 -2.40 -2.39", "As -2.39 2.39 -2.40", "As 2.41 2.39 2.39", "As -2.39 -2.41 2.39", "As -2.42 2.42 2.42", "As 2.50 -2.50 -2.49"], "highest_saddle": ["Ta 0.00 0.00 0.00", "B -0.70 -1.33 1.53", "B 1.70 -1.28 -1.04", "B -1.76 -1.21 -1.02", "As -2.34 0.44 0.34", "As 0.51 -0.10 -2.40", "As 0.47 2.47 0.30", "B 1.70 1.24 1.48", "As 0.50 -2.59 0.19", "As 0.46 0.03 2.72", "As 2.89 0.00 0.22", "B -3.34 -0.91 -0.69", "As -1.97 2.38 -2.09", "B -0.60 -1.30 -3.59", "As -1.61 -2.60 -2.39", "B -0.62 -3.77 -1.03", "B -3.32 1.47 1.66", "B -0.75 3.64 1.47", "B 1.70 1.20 -3.42", "B 1.66 3.60 -0.95", "As -1.95 -2.42 2.66", "B -0.76 1.24 3.86", "As -1.95 2.50 2.72", "B 1.72 -3.64 1.45", "As 2.84 2.39 -2.16", "B 4.05 1.21 -0.98", "B 1.68 -1.21 3.84", "As 2.90 -2.44 -2.19", "B 4.05 -1.21 1.44"]}, "warnings_in_any_run_including_those_set_aside": {"cutoff_below_recommended": "The cutoff of 420 eV is below the recommended 500 eV.", "lost_moment": "An atom or the cell lost its initial magnetic moment.", "changed_orbitals": "An atom's p, d or f electrons moved to other orbitals or atoms between two SCF runs.", "changed_spin": "The magnetic moment of an atom or the cell changed by 0.1 Bohr magnetons between two SCF runs.", "neb_electronic_states": "The barrier may be based on energies from two different electronic states.", "neb_end_point": "The last end point has a residual force of 0.143 eV/Å, so the barrier from this end point is underestimated."}, "run_times": ["a first look at one charge, with several r²SCAN relaxations side by side, in our DFT code (65 atoms): 1,513 s on 16 vCPUs (AMD EPYC).", "a stretch of the search, which is many r²SCAN relaxations and elastic bands, in our DFT code, 8 runs (65 atoms): 6,007 to 7,073 s each on 16 vCPUs (AMD EPYC).", "r²SCAN single point, in our DFT code, 3 runs (65 atoms): 33 to 52 s each on 16 vCPUs (AMD EPYC).", "a stretch of the search, which is many r²SCAN relaxations and elastic bands, in our DFT code, 2 runs (217 atoms): 5,625 to 6,259 s each on 32 vCPUs (AMD EPYC).", "r²SCAN single point, at the higher cutoff and on the finer mesh, in our DFT code, 4 runs (217 atoms): 440 to 664 s each on 16 vCPUs (AMD EPYC).", "relaxations in r²SCAN and then in HSE06, in our DFT code (65 atoms): 332 s on 16 vCPUs (AMD EPYC).", "elastic bands in r²SCAN and then in HSE06, with their ends' relaxations, in our DFT code, 3 runs (65 atoms): 1,604 to 2,787 s each on 16 vCPUs (AMD EPYC).", "elastic bands in r²SCAN and then in HSE06, with their ends' relaxations, in our DFT code (65 atoms): 1,747 s on 32 vCPUs (AMD EPYC).", "HSE06 single point, in our DFT code (65 atoms): 259 s on 16 vCPUs (AMD EPYC)."]}